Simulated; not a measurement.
{"formula": "RbSbO2", "space_group": "C2/c", "property": "infrared spectrum", "method": {"name": "r²SCAN, from the harmonic vibrations at Γ and the Born charges", "program": "dft", "known_error": "In our tests of r²SCAN on 200 measured infrared and Raman lines of 41 crystals, half of the frequencies were within 1.6% and nine in ten within 7%, soft ones worst, but no intensity was compared with a measurement."}, "notes": ["By symmetry, the optical modes are 5Ag + 7Bg, seen in Raman spectra alone; and 4Au + 5Bu, seen in infrared spectra alone.", "Only a few kinds of bond are examined in naming a mode's motion, so it may also stretch others.", "The lines are at their harmonic, transverse frequencies. Stability away from Γ wasn't calculated. Intensities are areas, averaged over directions and for a mole of the formula as it's written. A relative one has the largest as 100, and is null where symmetry forbids the line. Brackets give the direction of the field that is absorbed. Only the main shares of the kinetic energy are given.", "The values leave out spin–orbit coupling.", "The remaining notes are on the crystal's structure and ground state.", "The gap in r²SCAN is typically 20 to 30% too narrow, by our tests."], "caution": "The crystal's structure or ground state is in some doubt; see the notes after the results.", "structure": {"cell": {"a": 8, "b": 9.021, "c": 5.596, "beta": 123.32}, "sites": [["Rb", "4e", 0, 0.1415, 0.25], ["Sb", "4e", 0, 0.5892, 0.25], ["O", "8f", 0.1756, 0.4528, 0.21]], "relaxed_in": "r²SCAN", "starting_structure": "a calculated one from the Materials Project"}, "values": {"infrared_active_lines": 9, "strongest_line_cm-1": 275, "its_intensity_km_per_mol": 1138, "total_intensity_km_per_mol": 2036, "highest_polar_longitudinal_frequency_cm-1": 655, "lines": [{"frequency_cm-1": 59, "symmetry": "Bg", "relative_intensity": null, "raman_active": true, "kinetic_energy": "Sb 69%, O 29%"}, {"frequency_cm-1": 76, "symmetry": "Bg", "relative_intensity": null, "raman_active": true, "kinetic_energy": "Rb 99%"}, {"frequency_cm-1": 82, "symmetry": "Bu (⊥ b)", "relative_intensity": 1, "raman_active": false, "kinetic_energy": "Rb 63%, Sb 32%"}, {"frequency_cm-1": 85, "symmetry": "Au (∥ b)", "relative_intensity": 3, "raman_active": false, "kinetic_energy": "Rb 64%, Sb 28%"}, {"frequency_cm-1": 85, "symmetry": "Ag", "relative_intensity": null, "raman_active": true, "kinetic_energy": "Rb 100%"}, {"frequency_cm-1": 107, "symmetry": "Bg", "relative_intensity": null, "raman_active": true, "kinetic_energy": "Rb 98%"}, {"frequency_cm-1": 110, "symmetry": "Bu (⊥ b)", "relative_intensity": 3, "raman_active": false, "kinetic_energy": "Rb 55%, Sb 27%, O 18%"}, {"frequency_cm-1": 145, "symmetry": "Bu (⊥ b)", "relative_intensity": 6, "raman_active": false, "kinetic_energy": "O 82%"}, {"frequency_cm-1": 163, "symmetry": "Bg", "relative_intensity": null, "raman_active": true, "kinetic_energy": "O 68%, Sb 31%"}, {"frequency_cm-1": 181, "symmetry": "Ag", "relative_intensity": null, "raman_active": true, "kinetic_energy": "O 60%, Sb 40%"}, {"frequency_cm-1": 214, "symmetry": "Bg", "relative_intensity": null, "raman_active": true, "kinetic_energy": "Sb 87%"}, {"frequency_cm-1": 227, "symmetry": "Ag", "relative_intensity": null, "raman_active": true, "kinetic_energy": "Sb 55%, O 45%"}, {"frequency_cm-1": 275, "symmetry": "Bu (⊥ b)", "relative_intensity": 100, "raman_active": false, "kinetic_energy": "O 84%, Sb 16%", "motion": "stretches Sb–O"}, {"frequency_cm-1": 321, "symmetry": "Au (∥ b)", "relative_intensity": 6, "raman_active": false, "kinetic_energy": "O 91%"}, {"frequency_cm-1": 406, "symmetry": "Au (∥ b)", "relative_intensity": 2, "raman_active": false, "kinetic_energy": "O 98%", "motion": "stretches Sb–O"}, {"frequency_cm-1": 417, "symmetry": "Ag", "relative_intensity": null, "raman_active": true, "kinetic_energy": "O 100%", "motion": "stretches Sb–O"}, {"frequency_cm-1": 423, "symmetry": "Bg", "relative_intensity": null, "raman_active": true, "kinetic_energy": "O 96%", "motion": "stretches Sb–O"}, {"frequency_cm-1": 540, "symmetry": "Bu (⊥ b)", "relative_intensity": 40, "raman_active": false, "kinetic_energy": "O 84%, Sb 16%", "motion": "stretches Sb–O"}, {"frequency_cm-1": 577, "symmetry": "Bg", "relative_intensity": null, "raman_active": true, "kinetic_energy": "O 92%", "motion": "stretches Sb–O"}, {"frequency_cm-1": 611, "symmetry": "Ag", "relative_intensity": null, "raman_active": true, "kinetic_energy": "O 95%", "motion": "stretches Sb–O"}, {"frequency_cm-1": 620, "symmetry": "Au (∥ b)", "relative_intensity": 19, "raman_active": false, "kinetic_energy": "O 90%", "motion": "stretches Sb–O"}]}, "ground_state": {"method": "r²SCAN", "program": "dft", "energy_above_hull_meV_per_atom": 0, "magnetic_order": "none"}, "notes_on_the_results": {"notes": ["The Born charges, as means over directions and each element's atoms, are 1.27 for Rb, 2.65 for Sb and −1.96 for O. A line's dipole needn't follow from the mean Born charges, since their principal values run from 1.60 to 4.61 for Sb and from −3.20 to −0.97 for O.", "The remaining notes are on the crystal's structure and ground state.", "Learned potentials relaxed some other structures of this formula and put them higher, and DFT didn't calculate them, so one may still be lower."]}, "run_times": {"this_property": ["r²SCAN DFPT Γ-point phonons, permittivity and Born charges with their ground state (8 atoms, 80 k-points, further k-points of its own for the field's response): 19 s on 16 vCPUs (AMD EPYC)."]}}